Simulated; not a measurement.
{"formula": "SrCuH3", "space_group": "Cmc2_1", "property": "orbital make-up of the electronic states", "method": {"name": "r²SCAN, with Löwdin's projections of the states", "program": "our DFT code", "known_error": "In our tests on 61 crystals, our DFT code and VASP agreed within 0.05 eV on a centre and 1 point on a share nine times in ten, but another choice of orbitals often changes a share by 10 to 60% of itself, and typically moves a centre by 0.1 eV, or by 0.3 for an early metal's d and 0.7 for a metal's p."}, "notes": ["Our DFT code projects the states on free atoms' orbitals, made orthogonal by Löwdin's method, and our own script averages over energy, so counts and shares are approximate.", "A shell's centre is the mean energy of the middle 80% of its filled states, over all its element's atoms, and its marks are the means around their 10% and 90% points. Its count includes its share of the bonds, so a formally empty shell has one too.", "Energies are from the valence-band top, and states are counted down to −12 eV. A shell may have gaps between its marks, so its centre is a mean and needn't be a level. Weight in a distant band can pull a mark far out, and the centre too.", "The shares of the highest filled and the lowest empty state are means over any states that are degenerate with them. Those within 0.3 eV can differ, since a flatter band nearby can outweigh that state.", "The rest of the states lies in shells that aren't named, such as most elements' outer s, or in no orbital, as between the atoms. Most metals' empty p shells aren't projected on, so their neighbours' counts and shares take in part of that weight.", "The empty d shell of Sr is projected on for the shares, and not for the counts.", "The d shell of Sr is wide enough to take in part of the neighbours' states, so its weight in the filled states can be too high.", "The remaining notes are on the crystal's structure and ground state.", "The gap in r²SCAN is typically 20 to 30% too narrow, by our tests."], "structure": {"cell": {"a": 4.941, "b": 11.01, "c": 4.537}, "sites": [["Sr", "4a", 0, 0.1446, 0], ["Cu", "4a", 0, 0.4318, 0.0426], ["H", "4a", 0, 0.4315, 0.4093], ["H", "8b", 0.2415, 0.1548, 0.4892]], "relaxed_in": "r²SCAN", "starting_structure": "a calculated one from the Alexandria database"}, "values": {"filled_shells": {"Cu 3d": {"electrons_per_atom": 9.8, "centre_eV": -2.7, "lower_mark_eV": -4.7, "upper_mark_eV": -1.4}, "H 1s": {"electrons_per_atom": 1.5, "centre_eV": -4.21, "lower_mark_eV": -6.7, "upper_mark_eV": -1.1}}, "shares_within_0.3_eV_of_the_valence_band_top_percent": {"H 1s": 48, "Cu 3d": 38, "Sr 4d": 9, "the rest": 4}, "shares_within_0.3_eV_of_the_conduction_band_bottom_percent": {"Sr 4d": 71, "Cu 3d": 4, "H 1s": 3, "the rest": 22}, "shares_of_the_highest_filled_state_percent": {"H 1s": 60, "Cu 3d": 36, "Sr 4d": 1, "the rest": 3}, "shares_of_the_lowest_empty_state_percent": {"Sr 4d": 63, "Cu 3d": 5, "H 1s": 1, "the rest": 32}}, "ground_state": {"method": "r²SCAN", "program": "our DFT code", "energy_above_hull_meV_per_atom": 10, "magnetic_order": "none"}, "run_times": {"this_property": ["Our DFT code, r²SCAN single point with density of states, 2 runs (10 atoms, 6×6×6 k-mesh, 12×12×12 k-mesh for the density of states): 13 to 17 s each on 16 vCPUs (AMD EPYC).", "Of these, the runs added for the analysis of the shells (methods run: r²SCAN) used 3.5 vCPU-minutes.", "Of these, the runs added for the analysis of the band edges (methods run: r²SCAN) used 4.5 vCPU-minutes.", "A calculation may also rest on runs that weren't added for it."]}}